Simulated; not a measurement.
{"formula": "Hf2V3Mo", "space_group": "R-3m", "property": "phonon-limited electrical resistivity", "method": {"name": "An attempt at harmonic phonons and their coupling to each spin's electrons by linear response in PBEsol, without spin–orbit coupling", "program": "dft", "known_error": "It leaves out magnons and disorder of the spins, and in our tests it gave 0.24 to 0.79 times the measured resistivities of seven magnets that are ordered at 300 K, and Fe's current a polarisation of 21%, against 77% measured in a film (arXiv:2412.20531)."}, "notes": ["It's in PBEsol since we don't run r²SCAN's linear response on magnets."], "caution": "The crystal's structure or ground state is in some doubt; see the notes after the results.", "values": {"resistivity_300K_microohm_cm": null}, "structure": {"cell": {"a": 5.308, "c": 12.231}, "sites": [["Hf", "6c", 0, 0, 0.3743], ["V", "9d", 0.5, 0, 0.5], ["Mo", "3a", 0, 0, 0]], "relaxed_in": "r²SCAN", "starting_structure": "a calculated one from the Alexandria database"}, "ground_state": {"method": "r²SCAN", "program": "dft", "energy_above_hull_meV_per_atom": 0, "magnetic_order": "ferrimagnetic", "kind_of_order_is_decided_in_this_method": false}, "notes_on_the_results": {"notes": ["No value is given. PBEsol loses its moments, so the response would be of another state than the ground state's. Either state may be the real one.", "The remaining notes are on the crystal's structure and ground state.", "The magnetic order is undecided, since the lowest states are too close to rank with confidence. DFT often gives a metal weak moments that the real one lacks, so this one's may not be real."]}, "run_times": {"this_property": ["PBEsol single point (6 atoms, 96 k-points, spin-polarised): 12 s on 4 vCPUs (Intel Xeon).", "PBEsol single point (6 atoms, 945 k-points, spin-polarised): 20 s on 16 vCPUs (Intel Xeon).", "PBEsol relaxation (6 atoms, 392 k-points, 7 steps): 39 s on 4 vCPUs (Intel Xeon).", "PBEsol relaxation (6 atoms, 945 k-points, 5 steps): 15 s on 16 vCPUs (Intel Xeon).", "Together these used 13 vCPU-minutes."]}}